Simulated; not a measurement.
{"formula": "C9H6DyN3O7", "space_group": "P-1", "property": "effective masses", "method": {"name": "r²SCAN+rVV10 without spin–orbit coupling or phonons, as the bare bands' conductivity masses, averaged over each edge's carriers at 300 K", "program": "Our DFT code and BoltzTraP2 26.3.1"}, "notes": ["A carrier's mass is the harmonic mean over directions.", "The distance to the next band is the least at one k-point, among the states within 0.1 eV of the edge.", "Real 4f levels, which are left out, can lie within the gap, and then take the place of a band edge.", "Coordinates of k are in the reciprocal axes of the conventional cell.", "The remaining notes are on the crystal's structure and ground state.", "Dy is calculated as trivalent, with its 4f electrons held in the core, so their moment and levels are left out. Its PAW file is pslibrary's, regenerated with an added f projector that was set by agreement with VASP.", "The gap in r²SCAN+rVV10 is usually too narrow, but the 4f levels that are left out, above all Pr's and Tb's, can really lie inside a wide gap, and make the real one narrower still."], "caution": "Some of these results are doubtful; see the notes after them.", "structure": {"cell": {"a": 6.988, "b": 7.724, "c": 10.147, "alpha": 92.06, "beta": 101.42, "gamma": 102.42}, "sites": [["Dy", "2i", 0.2141, 0.206, 0.0772], ["C", "2i", 0.0554, 0.8799, 0.2356], ["C", "2i", 0.0912, 0.5501, 0.9732], ["C", "2i", 0.1516, 0.7525, 0.4906], ["C", "2i", 0.1675, 0.0041, 0.3492], ["C", "2i", 0.2116, 0.9421, 0.4769], ["C", "2i", 0.3052, 0.0649, 0.5873], ["C", "2i", 0.3125, 0.292, 0.433], ["C", "2i", 0.3527, 0.2429, 0.5653], ["C", "2i", 0.4982, 0.0487, 0.9348], ["O", "2i", 0.0083, 0.9405, 0.1184], ["O", "2i", 0.0711, 0.684, 0.9109], ["O", "2i", 0.1844, 0.6814, 0.5994], ["O", "2i", 0.246, 0.4881, 0.9974], ["O", "2i", 0.4044, 0.1702, 0.9212], ["O", "2i", 0.4117, 0.0036, 0.1484], ["O", "2i", 0.474, 0.6105, 0.8081], ["N", "2i", 0.0003, 0.7103, 0.2503], ["N", "2i", 0.0528, 0.6539, 0.3747], ["N", "2i", 0.2229, 0.1768, 0.3268], ["H", "2i", -0.0133, 0.5224, 0.3809], ["H", "2i", 0.339, 0.0205, 0.6873], ["H", "2i", 0.3535, 0.43, 0.4114], ["H", "2i", 0.3794, 0.6603, 0.7449], ["H", "2i", 0.4185, 0.3426, 0.6494], ["H", "2i", 0.3975, 0.5545, 0.8731]], "relaxed_in": "r²SCAN+rVV10", "starting_structure": "a measured one from the Crystallography Open Database"}, "values": {"electron_mass_mₑ": 5.9, "electron_masses_by_direction_mₑ": {"at 5° from the normal to the ac plane": 2.5, "at 3° from a": 13, "at 3° from the normal to the ab plane": 37}, "electron_mass_within_layers_mₑ": 4.2, "electron_density_of_states_mass_mₑ": 5.4, "effective_density_of_conduction_states_at_300_K_per_cm3": 3.1e+20, "conduction_bottom_at": "Γ", "distance_to_the_next_conduction_band_eV": 0.18, "hole_mass_mₑ": 9.6, "hole_masses_by_direction_mₑ": {"at 22° from [101]": 4.5, "at 12° from [110]": 15, "at 16° from [1−1−1]": 38}, "hole_mass_within_layers_mₑ": 16, "hole_density_of_states_mass_mₑ": 11, "effective_density_of_valence_states_at_300_K_per_cm3": 8.6e+20, "valence_top_at": "zone-boundary point k = (0, 0.5, 0)", "distance_to_the_next_valence_band_eV": 0.02}, "ground_state": {"method": "r²SCAN+rVV10", "program": "our DFT code", "energy_above_hull_meV_per_atom": 174, "magnetic_order_without_4f_moments": "none"}, "notes_on_the_results": {"notes": ["The remaining notes are on the crystal's structure and ground state.", "Its volume ends 5% smaller than in the measured structure from which it began. The calculation leaves out thermal and zero-point expansion."], "on_the_method": {"known_error": "We have no test on bands as narrow as its electrons' and holes', whose masses depend strongly on the functional, and whose real carriers often hop as small polarons."}}, "run_times": {"this_property": ["Our DFT code, r²SCAN+rVV10 single point with band energies, 6 runs (52 atoms, 24 k-points): from 10 s (bands at 1 k-point) to 53 s (bands at 320 k-points) on 16 vCPUs (AMD EPYC), summing to 3.4 min.", "BoltzTraP2, band interpolation and Boltzmann transport (52 atoms, 5 bands, 391 irreducible k-points): 4 s on 4 vCPUs (AMD EPYC).", "Together these used 55 vCPU-minutes."]}}